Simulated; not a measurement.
{"formula": "La6In2Sb", "space_group": "P-62m", "property": "Bader charges", "method": {"name": "r²SCAN, with Bader's analysis of the density", "program": "our DFT code", "known_error": "In our tests on over 100 crystals, our DFT code's and VASP's mean charges of an element differed by 0.01 e in the median, and by about 0.3 e at most, in perchlorates, where our DFT code's match a calculation with all the electrons."}, "notes": ["Sites are numbered by element in the order of the structure's list, and are given only where an element's atoms differ by 0.05 e or more.", "A Bader charge is not an oxidation state: in a salt it's usually smaller, and in an alloy it also counts how the atoms share the space.", "Our own script averages the atoms' charges, and gives any maximum of the density on a bond between two like atoms of a non-metal or metalloid to those atoms.", "Electrons between the atoms, as in an electride, count as an atom's unless the density has a maximum there.", "The values leave out spin–orbit coupling.", "The remaining notes are on the crystal's structure and ground state.", "r²SCAN can give a metal moments that are too large, or that the real one lacks, and can choose the wrong order."], "values": {"mean_charges_e": {"La": 0.93, "In": -1.81, "Sb": -1.94}, "charges_of_unlike_sites_e": {"La1": 0.86, "La2": 1.0}, "mean_basin_volumes_Å3": {"La": 30.9, "In": 43.4, "Sb": 41.7}}, "structure": {"cell": {"a": 8.863, "c": 4.616}, "sites": [["La", "3f", 0.2662, 0, 0], ["La", "3g", 0.6022, 0, 0.5], ["In", "2c", "1/3", "2/3", 0], ["Sb", "1b", 0, 0, 0.5]], "relaxed_in": "r²SCAN", "starting_structure": "a calculated one from the Alexandria database"}, "ground_state": {"method": "r²SCAN", "program": "our DFT code", "energy_above_hull_meV_per_atom": 30, "magnetic_order": "ferromagnetic"}, "run_times": {"this_property": ["Our DFT code, r²SCAN single point with Bader charges (9 atoms, 396 k-points, spin-polarised): 70 s on 16 vCPUs (AMD EPYC)."]}}